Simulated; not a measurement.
{"reaction": "InH2(NEtMe) → InH2 + NEtMe", "what": "Loss of NEtMe from (ethylmethylamido)dihydridoindium as a radical, in the gas", "ligands": {"NEtMe": "ethylmethylamido"}, "about": "Each species is calculated as one uncharged molecule in vacuum, in its lowest form found, whatever its form in a real solid, liquid or vapour. Molecules are chosen to fill series, and some have never been made.", "series": ["Loss of NEtMe from MH2(NEtMe) as a radical, in the gas", "Loss of X from InH2X as a radical, in the gas", "Loss of NEtMe from In(NEtMe)Z2 as a radical, in the gas"], "method": {"program": "The DFT code, in Gaussian basis sets, with all electrons and scalar relativity (X2C).", "structures": "Shapes, conformers and spins were searched with the learned potential OrbMol-v2. The lowest few of each spin were then relaxed in PBE0-D3(BJ), which also gave the harmonic vibrations. That used x2c-TZVPPall on C and H, and the energies' basis on other atoms.", "energies": "Single points on those structures, each with a search for lower electronic states, in x2c-TZVPPall (quadruple zeta from K on) with added diffuse functions, and with no counterpoise correction. Open shells are unrestricted, and so is a singlet where that lowers it. Each species has the spin that is lowest in ωB97M-V, which is the main method. ωB97M(2) is a double hybrid.", "CCSD(T)": "On restricted Hartree–Fock orbitals, in x2c-TZVPPall, plus MP2's change on going to x2c-QZVPPall with added diffuse functions. Hf to Hg instead have cc-pwCVTZ-PP and cc-pwCVQZ-PP, with core potentials. The valence is correlated, with any shells just under it, and the rest is frozen. It isn't extrapolated to a complete basis.", "thermal_terms": "An ideal gas at 1 bar, of rigid rotors with PBE0-D3(BJ)'s unscaled harmonic vibrations. The entropy of modes under about 100 cm⁻¹ is damped by Grimme's formula. Only one conformer counts, so entropies and free energies of floppy molecules are rough. All the methods share these terms, and the spin–orbit shift.", "charges_and_bond_orders": "Intrinsic charges and spin populations come from the DFT code's own form of intrinsic atomic orbitals, and bond orders are Wiberg–Mayer indices in similar orbitals.", "spin_orbit_coupling": "Its shift is that of self-consistent two-component PBE0, in a triple-zeta basis with spin–orbit core potentials on heavy atoms. A light degenerate radical has its first-order lowering instead, and a free F, Cl or Br atom has its hydride's shift plus that lowering (an atom's from the DFT code's built-in PBE atom)."}, "check_against_measurements": "This reaction counts as unchecked, as the check had too few cases like it. On 36 measured main-group bond enthalpies (nearly all to H, halogens or alkyls, and none of them to Ga or In), ωB97M-V is off by a mean of 10 kJ/mol (3.1%), and passes the marks that were set beforehand.", "check_of_the_search": "Of 139 random reactions that were searched again, with 2.5 times the effort and other random starts, 0 of 263 species and 2 of 32 saddles came out over 4 kJ/mol lower. The largest fall in a barrier was 41 kJ/mol (13%). The reaction enthalpies moved by a mean of 0.1 kJ/mol (0.04%). That leaves out 1 whose repeat hadn't ended.", "products_less_reactants": {"enthalpy_at_298_K_kJ_per_mol": {"ωB97M-V": 264.7, "PBE0-D3(BJ)": 251.2, "r²SCAN-D4": 241.8, "ωB97M(2)": 274.4, "CCSD(T)": 273.8}, "agreement": "The 5 values agree on its sign. They span 33 kJ/mol, or 12% of ωB97M-V's.", "its_parts_kJ_per_mol": {"ωB97M-V electronic energy": 279.5, "spin–orbit shift": -0.3, "PBE0-D3(BJ) zero-point energy": -18.9, "heating to 298 K": 4.4}, "PBE0-D3(BJ)_entropy_at_298_K_J_per_mol_K": 178, "ωB97M-V_Gibbs_energy_at_1_bar_kJ_per_mol": {"298 K": 212, "500 K": 176, "700 K": 142}, "D3(BJ)_dispersion's_part_of_PBE0's_value_kJ_per_mol": 10.3}, "the_broken_bond_in_PBE0-D3(BJ)": {"ligand": "NEtMe", "distances_Å": {"In–N": 2.025}, "bond_order": 1.0, "relaxed_force_constant_N_per_m": 284, "ligand's_intrinsic_charge_e": -0.3, "ligand's_Bader_charge_e": -0.52, "electronic_energy_to_part_the_unrelaxed_fragments_kJ_per_mol": 270, "their_relaxation_afterwards_kJ_per_mol": {"the rest": -4, "the ligand": -2}}, "ceilings_on_the_rate": {"method": "A rough ceiling, as no path was searched: the equilibrium constant, times the rate at which the two products would rejoin if every collision of hard spheres 5 Å across did so, and at most kT/h. A barrier to rejoining, a change of spin or the need to line up makes the real rate lower, perhaps by powers of ten. It's the forward rate alone, in the high-pressure limit, so a small molecule at a reactor's pressure can be far slower, and a surface far faster. The rates aren't checked against measurements, and an error of 10 kJ/mol changes one 8-fold at 300 °C. The methods share their entropies, whose error can be tenfold too, and isn't in the spread.", "200 °C": {"log10_of_the_rate_per_s": {"ωB97M-V": -10.2, "PBE0-D3(BJ)": -8.7, "r²SCAN-D4": -7.7, "ωB97M(2)": -11.2, "CCSD(T)": -11.2}, "spread_across_methods_in_powers_of_ten": 3.6, "in_ωB97M-V": {"set_by": "the products' parting", "ΔH_kJ_per_mol": 264, "log10_of_the_prefactor_of_exp(−ΔH/RT)_per_s": 18.9}}, "300 °C": {"log10_of_the_rate_per_s": {"ωB97M-V": -5.2, "PBE0-D3(BJ)": -3.9, "r²SCAN-D4": -3.1, "ωB97M(2)": -6.0, "CCSD(T)": -6.0}, "spread_across_methods_in_powers_of_ten": 3.0, "in_ωB97M-V": {"set_by": "the products' parting", "ΔH_kJ_per_mol": 263, "log10_of_the_prefactor_of_exp(−ΔH/RT)_per_s": 18.8}}, "400 °C": {"log10_of_the_rate_per_s": {"ωB97M-V": -1.7, "PBE0-D3(BJ)": -0.6, "r²SCAN-D4": 0.1, "ωB97M(2)": -2.4, "CCSD(T)": -2.4}, "spread_across_methods_in_powers_of_ten": 2.5, "in_ωB97M-V": {"set_by": "the products' parting", "ΔH_kJ_per_mol": 262, "log10_of_the_prefactor_of_exp(−ΔH/RT)_per_s": 18.7}}}, "species": [{"species": "InH2(NEtMe)", "name": "(ethylmethylamido)dihydridoindium", "formula": "C3H10InN", "spin": "singlet", "starts_relaxed": {"by the learned potential": 32, "by DFT, until clearly higher": 2}, "in_PBE0-D3(BJ)": {"bonds_to_the_centre": [{"ligand": "H", "count": 2, "distances_Å": {"In–H": 1.709}, "bond_order": 0.94, "relaxed_force_constant_N_per_m": 198, "ligand's_intrinsic_charge_e": -0.17}, {"ligand": "NEtMe", "count": 1, "distances_Å": {"In–N": 2.025}, "bond_order": 1.0, "relaxed_force_constant_N_per_m": 284, "ligand's_intrinsic_charge_e": -0.3}], "angles_degrees": {"H–In–H": [130], "H–In–N": [110, 121]}, "centre's_charge_e": {"intrinsic": 0.64, "Bader": 1.22}, "dipole_moment_D": 0.49, "highest_filled_level_eV": -5.96, "orbital_gap_eV": 4.76, "zero_point_energy_kJ_per_mol": 320.0, "entropy_at_298_K_J_per_mol_K": 370, "strongest_harmonic_infrared_bands_[cm⁻¹,km/mol]": [[579, 129], [1831, 167], [1855, 152], [2946, 80], [2963, 224]], "atoms_Å": "In 0.000 0.000 0.000; H -1.675 0.278 -0.191; H 1.041 0.432 1.296; C -0.906 -1.304 -2.909; C 0.572 -1.511 -2.675; N 1.053 -0.977 -1.427; C 2.466 -1.210 -1.262; H -1.163 -0.241 -2.923; H -1.505 -1.783 -2.130; H -1.202 -1.731 -3.868; H 0.794 -2.590 -2.723; H 1.133 -1.061 -3.510; H 2.823 -0.803 -0.314; H 3.052 -0.743 -2.067; H 2.705 -2.284 -1.274"}}, {"species": "InH2", "name": "indium dihydride", "formula": "H2In", "spin": "doublet", "⟨S²⟩_in_ωB97M-V": 0.753, "starts_relaxed": {"by the learned potential": 8, "by DFT, until clearly higher": 3}, "in_PBE0-D3(BJ)": {"bonds_to_the_centre": [{"ligand": "H", "count": 2, "distances_Å": {"In–H": 1.758}, "bond_order": 0.94, "relaxed_force_constant_N_per_m": 160, "ligand's_intrinsic_charge_e": -0.17}], "angles_degrees": {"H–In–H": [121]}, "centre's_charge_e": {"intrinsic": 0.35, "Bader": 0.72}, "centre's_intrinsic_spin_population": 0.8, "dipole_moment_D": 0.42, "highest_filled_level_eV": -5.42, "orbital_gap_eV": 2.86, "zero_point_energy_kJ_per_mol": 23.4, "entropy_at_298_K_J_per_mol_K": 234, "strongest_harmonic_infrared_bands_[cm⁻¹,km/mol]": [[605, 144], [1625, 130], [1686, 473]], "atoms_Å": "In 0.000 0.000 0.000; H 0.752 0.451 -1.524; H 0.871 -0.969 1.181"}}, {"species": "NEtMe", "name": "ethylmethylaminyl radical", "formula": "C3H8N", "smiles": "CC[N]C", "spin": "doublet", "⟨S²⟩_in_ωB97M-V": 0.754}], "run_times": ["search over shapes, conformers and spins, with the learned potential OrbMol-v2, 3 runs (3 to 15 atoms): 9 to 90 s each on 4 vCPUs (AMD EPYC, Intel Xeon).", "PBE0-D3(BJ) relaxations and vibrations, in the DFT code (15 atoms): 128 s on 8 vCPUs (AMD EPYC).", "single points in four functionals, with PBE0's charges and bond orders, in the DFT code (15 atoms): 65 s on 8 vCPUs (AMD EPYC).", "PBE0-D3(BJ) relaxations and vibrations, in the DFT code, 2 runs (3 to 12 atoms): 32 to 54 s each on 4 vCPUs (AMD EPYC).", "single points in four functionals, with PBE0's charges and bond orders, in the DFT code, 2 runs (3 to 12 atoms): 19 to 47 s each on 4 vCPUs (AMD EPYC).", "PBE0 single points without and with spin–orbit coupling, in the DFT code, 3 runs (3 to 15 atoms): 9 to 33 s each on 4 vCPUs (AMD EPYC).", "CCSD(T) in a triple-zeta basis, and MP2 in a quadruple-zeta one, in the DFT code (15 atoms): 68 s on 16 vCPUs (AMD EPYC).", "CCSD(T) in a triple-zeta basis, and MP2 in a quadruple-zeta one, in the DFT code (3 atoms): 17 s on 4 vCPUs (AMD EPYC).", "CCSD(T) in a triple-zeta basis, and MP2 in a quadruple-zeta one, in the DFT code (12 atoms): 94 s on 8 vCPUs (AMD EPYC).", "PBE0-D3(BJ) single points of the two unrelaxed fragments, in the DFT code (3 atoms): 8 s on 4 vCPUs (AMD EPYC)."]}